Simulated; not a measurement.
{"formula": "K4Nb2S11", "space_group": "Pca2_1", "property": "relaxed structure and ground state", "method": {"name": "SCAN", "program": "VASP 6.6.1", "in_general": "The crystal is relaxed with density functional theory in VASP, a plane-wave PAW code, using SCAN, a meta-GGA functional, with spin. DFT starts from a learned potential's guess (PET-MAD or PET-OMat) where that lies near the starting structure, and from the starting structure too where the guess goes far. A few collinear magnetic orders are tried wherever a moment survives, and the relaxation keeps the starting symmetry unless such an order lowers it. All this is at 0 K, for perfectly ordered crystals, without zero-point energy, spin–orbit coupling, a Hubbard U or long-range dispersion forces. VASP gives the energies, forces and stresses, and our own optimiser moves the atoms and the cell, with the stress corrected for the finite cutoff."}, "values": {"volume_Å3_per_atom": 26.04, "density_g_per_cm3": 2.61, "formation_energy_eV_per_atom": -1.078, "band_gap_eV": 1.66, "least_direct_gap_eV": 1.66, "magnetic_order": "none"}, "structure": {"cell": {"a": 13.21, "b": 7.452, "c": 17.986}, "sites": [["K", "4a", 0.0388, 0.2126, 0], ["K", "4a", 0.0872, 0.184, 0.2963], ["K", "4a", 0.2131, 0.7999, 0.1496], ["K", "4a", 0.2267, 0.6555, 0.8972], ["Nb", "4a", 0.0618, 0.2592, 0.7443], ["Nb", "4a", 0.1194, 0.2029, 0.5562], ["S", "4a", 0.0187, 0.472, 0.6428], ["S", "4a", 0.0202, 0.0258, 0.6493], ["S", "4a", 0.0479, 0.7604, 1.0016], ["S", "4a", 0.0612, 0.4, 0.4507], ["S", "4a", 0.0839, 0.7486, 0.3072], ["S", "4a", 0.1003, 0.5802, 0.7305], ["S", "4a", 0.1617, 0.0139, 0.7992], ["S", "4a", 0.1813, 0.2583, 0.852], ["S", "4a", 0.1873, 0.9728, 0.4939], ["S", "4a", 0.2379, 0.4106, 0.0727], ["S", "4a", 0.244, 0.2316, 0.66]], "relaxed_in": "SCAN", "starting_structure": "a measured one from the Crystallography Open Database", "before_relaxation": {"space_group": "Pca2_1", "cell": {"a": 13.107, "b": 7.471, "c": 17.966}, "sites": [["K", "4a", 0.0452, 0.2098, 0], ["K", "4a", 0.0868, 0.179, 0.2975], ["K", "4a", 0.2196, 0.805, 0.1467], ["K", "4a", 0.2297, 0.6535, 0.8939], ["Nb", "4a", 0.0589, 0.259, 0.7413], ["Nb", "4a", 0.1165, 0.2082, 0.5527], ["S", "4a", 0.0139, 0.4718, 0.6401], ["S", "4a", 0.019, 0.0261, 0.6455], ["S", "4a", 0.0513, 0.7569, 0.9962], ["S", "4a", 0.0571, 0.4064, 0.4484], ["S", "4a", 0.084, 0.744, 0.3036], ["S", "4a", 0.0963, 0.5806, 0.7279], ["S", "4a", 0.1587, 0.0143, 0.7973], ["S", "4a", 0.179, 0.2597, 0.8488], ["S", "4a", 0.1853, 0.9848, 0.4884], ["S", "4a", 0.2408, 0.4174, 0.0695], ["S", "4a", 0.2427, 0.2385, 0.656]]}}, "measured": ["Measured at 293 K: a = 13.107 Å, b = 7.471 Å and c = 17.966 Å (European Journal of Solid State and Inorganic Chemistry 33, 527, 1996; COD 4030817). The relaxed volume is 0.6% larger. In the measured cell, the relaxed fractional coordinates put every atom within 0.11 Å of its measured place."], "notes_on_the_results": {"notes": ["Relaxed K₄Nb₂S₁₁: space group Pca2_1, 68 atoms in the primitive cell, 26.04 Å³ per atom, 2.61 g/cm³", "Neighbours: K1 has 8 S at 3.28 to 3.84 Å [3 more S at 4.04 to 4.08 Å]. K2 has 8 S at 3.23 to 3.60 Å [3 more S at 4.02 to 4.12 Å]. K3 has 10 S at 3.23 to 3.91 Å [2 more S at 4.28 to 4.31 Å]. K4 has 8 S at 3.06 to 3.65 Å [1 more S at 3.95 Å]. Nb1 and Nb2 have 7 S (6 at 2.23 to 2.52 and 1 at 2.85 to 2.87 Å) [distorted NbS₇ pentagonal bipyramid]. S1 and S11 have 1 S at 2.07 Å, 2 Nb (1 at 2.48 to 2.50 and 1 at 2.85 to 2.87 Å) and 2 K at 3.27 to 3.67 Å. S2 has 2 Nb at 2.50 Å (89° apart) and 4 K (3 at 3.31 to 3.38 and 1 at 3.91 Å). S3, S4, S6, S8 and S10 have 1 S at 2.07 to 2.08 Å, 1 Nb at 2.43 to 2.52 Å (S–S–Nb 63 to 67°) and 3 K at 3.12 to 3.65 Å. S5 has 1 Nb at 2.23 Å and 4 K (3 at 3.06 to 3.33 and 1 at 3.84 Å). S7 has 1 S at 2.07 Å, 1 Nb at 2.46 Å (S–S–Nb 66°) and 4 K at 3.31 to 3.60 Å. S9 has 1 Nb at 2.24 Å and 3 K (1 at 3.15, 1 at 3.29 and 1 at 3.35 Å). The shortest Nb–Nb distance is 3.49 Å and K–Nb 3.87 Å.", "Formation energy: −1.078 eV per atom, from bcc K (space group Im-3m), bcc Nb (space group Im-3m) and orthorhombic S₈ (space group Fddd).", "Magnetism: no moments survive from a start with parallel spins.", "Band gap (SCAN): 1.66 eV, direct, at the zone-boundary point k = (0, 0.5, 0). The conduction bands are as low at a point near k = (0.22, 0.5, 0), to within 0.01 eV. Here k is in the reciprocal axes of the conventional cell."]}, "run_times": {"this_calculation": ["The learned potential PET-MAD, first guess at the structure, which DFT may not use (68 atoms): 13 s on 4 vCPUs (Intel Xeon).", "VASP, SCAN single point, 2 runs (68 atoms): 45 min (16 k-points) and 48 min (4 k-points, spin-polarised, light settings) on 16 vCPUs (AMD EPYC).", "The learned potential PET-OMat, finite-difference Hessian to precondition DFT's relaxation (68 atoms): 17 s on 4 vCPUs (Intel Xeon).", "VASP, SCAN relaxation (68 atoms, 4 k-points, 18 steps): 3.7 h on 16 vCPUs (AMD EPYC).", "VASP, SCAN single point with band energies (68 atoms, 6 k-points, bands at 53 k-points): 2.7 h on 16 vCPUs (AMD EPYC).", "Together these used 128 vCPU-hours."]}}